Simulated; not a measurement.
{"series": "RhI2* → RhI* + I*, on the clean faces of conductors", "what_changes": "the face", "about": "These values are gathered from the members' own records, and the series may have further members that aren't given here. A pair of members is compared in the methods that have both. The methods disagree on it if two put it in opposite orders, each by more than any stated margin, and it's otherwise too close to tell if one is within that margin. Signs are counted likewise. A percentage is null where the mean size is within the margin. Agreement between methods doesn't show that they're right.", "quantities": [{"quantity": "the reaction's energy, in eV", "methods_and_checks": ["Plane-wave PAW DFT. rev-vdW-DF2 made the structures and vibrations, from starts that learned potentials proposed, and r²SCAN+rVV10, optB88-vdW and RPBE are single points on those structures. optB88-vdW is close kin to rev-vdW-DF2, so their agreement shows little, and RPBE has no dispersion, so it binds large fragments too weakly. A star marks what is adsorbed. Each fragment is alone in its cell on a clean face, where a film that grows is crowded and rough. Energies are electronic, with no zero-point energy unless they say so. Against 9 binding energies of H, O and small molecules on Ru, Rh and Ir, derived from measurements, the mean absolute error was 0.33 eV (29% of the mean size) in rev-vdW-DF2, 0.49 (43%) in r²SCAN+rVV10, 0.33 (29%) in optB88-vdW and 0.29 (25%) in RPBE. In rev-vdW-DF2, all of them were too strong. RPBE's error is mostly that of NH₃ and two alkanes, which it binds too weakly or not at all. In rev-vdW-DF2, 7 differences between them of over 0.2 eV (0.61 on average) were 25% off, and 100% had the right sign. So rev-vdW-DF2 missed our pass mark (0.2 eV and 25%, with differences under 50% off and 85% right in sign). Trends between faces are barely tested. No measured case had a halogen, a precursor or a large ligand, or was on Mo or a compound. In all 26 whole reactions that were checked against tabulated enthalpies (of metal halides, carbonyls and RuO₄), all four methods put the way from the gaseous precursor to the film too far uphill, by a mean 1.6 to 1.9 eV a molecule (47% to 57% of the mean size). Their spread doesn't show this error, and how it's shared among the steps is unknown."], "members": [{"member": "MnP-type RhSi(011)", "rev-vdW-DF2": 0.29, "r²SCAN+rVV10": 0.34, "optB88-vdW": 0.28, "RPBE": 0.26}, {"member": "Rh(111)", "rev-vdW-DF2": 0.26, "r²SCAN+rVV10": 0.29, "optB88-vdW": 0.26, "RPBE": 0.23}, {"member": "RhAl(110)", "rev-vdW-DF2": 0.27, "r²SCAN+rVV10": 0.28, "optB88-vdW": 0.25, "RPBE": 0.19}], "agreement": {"margin": 0.05, "all methods but RPBE": {"on_each_member's_sign": {"agree": 3, "disagree": 0}, "on_each_pair's_order": {"agree": 0, "disagree": 0, "too_close_to_tell": 3}}, "all methods": {"on_each_member's_sign": {"agree": 3, "disagree": 0}, "on_each_pair's_order": {"agree": 0, "disagree": 0, "too_close_to_tell": 3}}, "r²SCAN+rVV10 against rev-vdW-DF2": {"on_each_member's_sign": {"agree": 3, "disagree": 0}, "on_each_pair's_order": {"agree": 0, "disagree": 0, "too_close_to_tell": 3}, "mean_difference": 0.03, "mean_absolute_difference_as_percent_of_the_mean_size": 11.0, "mean_absolute_difference_in_changes_between_members_as_percent_of_their_mean_size": null}, "optB88-vdW against rev-vdW-DF2": {"on_each_member's_sign": {"agree": 3, "disagree": 0}, "on_each_pair's_order": {"agree": 0, "disagree": 0, "too_close_to_tell": 3}, "mean_difference": -0.01, "mean_absolute_difference_as_percent_of_the_mean_size": 3.7, "mean_absolute_difference_in_changes_between_members_as_percent_of_their_mean_size": null}, "RPBE against rev-vdW-DF2": {"on_each_member's_sign": {"agree": 3, "disagree": 0}, "on_each_pair's_order": {"agree": 0, "disagree": 0, "too_close_to_tell": 3}, "mean_difference": -0.0467, "mean_absolute_difference_as_percent_of_the_mean_size": 17.1, "mean_absolute_difference_in_changes_between_members_as_percent_of_their_mean_size": null}}}, {"quantity": "the barrier, as the rise from the reactants to the highest of them, the top and the products, in eV", "methods_and_checks": ["Plane-wave PAW DFT. rev-vdW-DF2 made the structures and vibrations, from starts that learned potentials proposed, and r²SCAN+rVV10, optB88-vdW and RPBE are single points on those structures. optB88-vdW is close kin to rev-vdW-DF2, so their agreement shows little, and RPBE has no dispersion, so it binds large fragments too weakly. A star marks what is adsorbed. Each fragment is alone in its cell on a clean face, where a film that grows is crowded and rough. Energies are electronic, with no zero-point energy unless they say so. Against 15 barriers of small molecules on Ru, Rh, Ir and NiAl, derived from measurements (three are those of functionals that match molecular beams, one of them RPBE), the mean absolute error was 0.41 eV (46% of the mean size) in rev-vdW-DF2, 0.50 (55%) in r²SCAN+rVV10, 0.35 (39%) in optB88-vdW and 0.16 (18%) in RPBE. On average rev-vdW-DF2 put the 7 from the gas 0.56 eV (77%) too low, the 5 splittings on the surface 0.29 eV (31%) too low and the 3 recombinations 0.28 eV (22%) too high. In rev-vdW-DF2, 29 differences between them of over 0.2 eV (0.87 on average) were 58% off, and 86% had the right sign. So rev-vdW-DF2 missed our pass mark (0.2 eV and 25%, with differences under 50% off and 85% right in sign). RPBE met it. Trends between faces are barely tested. No measured case had a halogen, a precursor or a large ligand, or was on Mo or a silicide. In all 26 whole reactions that were checked against tabulated enthalpies (of metal halides, carbonyls and RuO₄), all four methods put the way from the gaseous precursor to the film too far uphill, by a mean 1.6 to 1.9 eV a molecule (47% to 57% of the mean size). Their spread doesn't show this error, and how it's shared among the steps is unknown."], "members": [{"member": "MnP-type RhSi(011)", "rev-vdW-DF2": 0.39, "r²SCAN+rVV10": 0.39, "optB88-vdW": 0.32, "RPBE": 0.26}, {"member": "Rh(111)", "note": "On a rigid slab the saddle has no imaginary mode, so its lowest one is left out of the rates.", "rev-vdW-DF2": 0.36, "r²SCAN+rVV10": 0.38, "optB88-vdW": 0.33, "RPBE": 0.32}, {"member": "RhAl(110)", "rev-vdW-DF2": 0.55, "r²SCAN+rVV10": 0.58, "optB88-vdW": 0.49, "RPBE": 0.53}], "agreement": {"margin": 0.05, "all methods but RPBE": {"on_each_member's_sign": {"agree": 3, "disagree": 0}, "on_each_pair's_order": {"agree": 2, "disagree": 0, "too_close_to_tell": 1}}, "all methods": {"on_each_member's_sign": {"agree": 3, "disagree": 0}, "on_each_pair's_order": {"agree": 2, "disagree": 0, "too_close_to_tell": 1}}, "r²SCAN+rVV10 against rev-vdW-DF2": {"on_each_member's_sign": {"agree": 3, "disagree": 0}, "on_each_pair's_order": {"agree": 2, "disagree": 0, "too_close_to_tell": 1}, "mean_difference": 0.0167, "mean_absolute_difference_as_percent_of_the_mean_size": 3.8, "mean_absolute_difference_in_changes_between_members_as_percent_of_their_mean_size": 15.8}, "optB88-vdW against rev-vdW-DF2": {"on_each_member's_sign": {"agree": 3, "disagree": 0}, "on_each_pair's_order": {"agree": 2, "disagree": 0, "too_close_to_tell": 1}, "mean_difference": -0.0533, "mean_absolute_difference_as_percent_of_the_mean_size": 12.3, "mean_absolute_difference_in_changes_between_members_as_percent_of_their_mean_size": 21.1}, "RPBE against rev-vdW-DF2": {"on_each_member's_sign": {"agree": 3, "disagree": 0}, "on_each_pair's_order": {"agree": 2, "disagree": 0, "too_close_to_tell": 1}, "mean_difference": -0.0633, "mean_absolute_difference_as_percent_of_the_mean_size": 14.6, "mean_absolute_difference_in_changes_between_members_as_percent_of_their_mean_size": 57.9}}}]}